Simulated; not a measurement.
{"formula": "CuRhO2", "space_group": "R-3m", "property": "Seebeck coefficient against doping and temperature", "of": {"carriers": "electrons"}, "method": {"name": "Boltzmann equation at a constant relaxation time, on HSE06's bands with spin–orbit coupling, as our own script fitted them to its levels and r²SCAN's", "program": "The DFT code and BoltzTraP2 26.3.1"}, "notes": ["BoltzTraP2 interpolated the bands from 452 k-points that symmetry leaves distinct, and misses further points near the edges by about 1 meV.", "Each mass is that of one parabolic band with as many electrons and the same conductivity or Seebeck coefficient.", "The values without an axis are for grains of all orientations side by side.", "While one sign of carrier conducts, the coefficient depends on how the relaxation time changes with energy, and not on its length. The second set of values has scattering in proportion to the density of states, which in doped crystals missed measurements by more, nearly always falling short, and sometimes had the wrong sign.", "Doping only moves the Fermi level in the static crystal's bands, which is crude at 10²¹ per cm³. Phonon drag and polarons are left out, and whether the crystal can be so doped or so heated isn't calculated.", "The remaining notes are on the crystal's structure and ground state.", "r²SCAN puts Cu's and Ag's filled d levels too high, so such a compound's gap is typically 0.8 to 1.5 eV too narrow, and can close."], "caution": "Some of these results are doubtful; see the notes after them.", "values": {"net_doping_per_cm3": [1e+18, 1e+19, 1e+20, 1e+21], "seebeck_coefficient_microvolt_per_K": {"300 K": [-586, -389, -200, -62], "600 K": [-678, -480, -285, -115], "900 K": [-732, -534, -337, -156]}, "seebeck_coefficient_with_scattering_by_density_of_states_microvolt_per_K": {"300 K": [-536, -339, -156, -38], "600 K": [-627, -429, -236, -75], "900 K": [-678, -480, -284, -108]}, "seebeck_coefficient_by_axis_microvolt_per_K": {"a": {"300 K": [-587, -390, -200, -63], "600 K": [-679, -481, -286, -115], "900 K": [-732, -534, -338, -156]}, "c": {"300 K": [-586, -388, -199, -61], "600 K": [-677, -479, -284, -114], "900 K": [-731, -533, -336, -155]}}, "conductivity_over_relaxation_time_1e18_per_ohm_m_s": {"300 K": [0.047, 0.47, 4.6, 43], "600 K": [0.045, 0.45, 4.5, 42], "900 K": [0.043, 0.43, 4.3, 41]}, "conductivity_over_relaxation_time_by_axis_1e18_per_ohm_m_s": {"a": {"300 K": [0.046, 0.46, 4.5, 43], "600 K": [0.044, 0.44, 4.4, 42], "900 K": [0.042, 0.42, 4.2, 40]}, "c": {"300 K": [0.048, 0.48, 4.8, 44], "600 K": [0.046, 0.46, 4.6, 43], "900 K": [0.044, 0.44, 4.4, 41]}}, "fermi_level_above_the_conduction_band_bottom_eV": {"300 K": [-0.11, -0.05, 0.02, 0.17], "600 K": [-0.28, -0.16, -0.03, 0.15], "900 K": [-0.47, -0.29, -0.1, 0.13]}, "conductivity_mass_in_electron_masses": {"300 K": [0.6, 0.6, 0.61, 0.65], "600 K": [0.63, 0.63, 0.63, 0.67], "900 K": [0.66, 0.66, 0.66, 0.69]}, "seebeck_mass_in_electron_masses": {"300 K": [2.1, 2.1, 2.1, 2.1], "600 K": [2.1, 2.1, 2.1, 2.1], "900 K": [2.1, 2.1, 2.1, 2.1]}, "highest_power_factor_over_relaxation_time_1e10_W_per_m_K2_s": {"300 K": 21, "600 K": 57, "900 K": 99}, "doping_at_that_power_factor_per_cm3": {"300 K": 3e+20, "600 K": 7e+20, "900 K": 1e+21}, "seebeck_coefficient_at_that_power_factor_microvolt_per_K": {"300 K": -129, "600 K": -136, "900 K": -156}, "gap_of_these_bands_eV": 2.26}, "structure": {"cell": {"a": 3.085, "c": 17.024}, "sites": [["Cu", "3a", 0, 0, 0], ["Rh", "3b", 0, 0, 0.5], ["O", "6c", 0, 0, 0.1072]], "relaxed_in": "r²SCAN", "starting_structure": "a measured one from the Crystallography Open Database"}, "ground_state": {"method": "r²SCAN", "program": "dft", "energy_above_hull_meV_per_atom": 0, "magnetic_order": "none"}, "notes_on_the_results": {"notes": ["The bands are r²SCAN's, corrected by a fit to HSE06's own levels at 71 k-points. Near the edges the fit misses a point that is left out of it by about 7 meV, on average.", "The bands have a gap of 2.26 eV, against a gap of 1.01 eV in r²SCAN with spin–orbit coupling.", "Within 0.3 eV of their bottom, the conduction bands have minima at a point near k = (0, 0.32, 0.97) (6 valleys). Here k is in the reciprocal axes of the conventional cell. Valleys with a barrier of under 15 meV between them count as one.", "The highest power factor is sought among the dopings of 10¹⁷ to 10²¹ per cm³ that give the coefficient the carriers' own sign, and leave the Fermi level within 0.5 eV of the gap. At 900 K it is still rising at one of those limits."], "on_the_method": {"known_error": "In our only tests with gaps over 1 eV in r²SCAN, on three oxides and TiCoSb, whose gaps reach 2.2 eV, it fell short of all 14 measured coefficients, typically by a third."}}, "run_times": {"this_property": ["r²SCAN+SOC single point with band energies, 5 runs (4 atoms, 256 k-points): from 6 s (bands at 10 k-points) to 19 s (bands at 98 k-points) on 4 vCPUs (AMD EPYC), summing to 60 s.", "r²SCAN+SOC single point with band energies (4 atoms, 256 k-points, bands at 235 k-points): 9 s on 16 vCPUs (AMD EPYC).", "Gaussian-process model of a hybrid's correction to the bands, 3 runs: 1 to 2 s each on 4 vCPUs (AMD EPYC), summing to 5 s.", "HSE06+SOC single point with band energies, 2 runs (4 atoms, 196 k-points, light settings): 34 s (bands at 24 k-points) and 40 s (bands at 19 k-points) on 16 vCPUs (AMD EPYC).", "BoltzTraP2, band interpolation and Boltzmann transport (4 atoms, 3 bands, 452 irreducible k-points): 12 s on 4 vCPUs (AMD EPYC).", "BoltzTraP2, band interpolation and search for valleys (4 atoms, 3 bands, 452 irreducible k-points): 9 s on 4 vCPUs (AMD EPYC).", "Together these used 28 vCPU-minutes."]}}